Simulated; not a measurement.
{"formula": "InTi2F8", "space_group": "Immm", "property": "orbital make-up of the electronic states", "method": {"name": "r²SCAN+U (U = 1.4 eV on Ti), with Löwdin's projections of the states", "program": "our DFT code", "known_error": "In our tests on eleven compounds of Cr to Ni, VASP's U, which acts on other orbitals than our DFT code's, gave the d states 1 to 9 points more of the valence edge, in one made the lowest empty state another band's, and moved the d states' centre up by up to 0.4 eV and the anion's p down by up to 0.6 in the five where those were compared, while another choice of orbitals often changes a share by 10 to 60% of itself."}, "notes": ["Our DFT code projects the states on free atoms' orbitals, made orthogonal by Löwdin's method, and our own script averages over energy, so counts and shares are approximate.", "A shell's centre is the mean energy of the middle 80% of its filled states, over all its element's atoms, and its marks are the means around their 10% and 90% points. Its count includes its share of the bonds, so a formally empty shell has one too.", "What a shell has below the lowest energy that is counted, as in the 2s bands of N, O and F, is left out, so its count can be short.", "Energies are from the Fermi level, and states are counted down to −12 eV, or −17 for In 5s. A shell may have gaps between its marks, so its centre is a mean and needn't be a level. Weight in a distant band can pull a mark far out, and the centre too.", "The U lowers the filled states of the shell that it acts on and raises the empty ones, so these figures depend on its size.", "Densities of states are of both spins, and are converged to about 5%, except beside narrow peaks and in dips. Those at the Fermi level are averaged over about 0.1 eV, so beside a steep edge they take in its tail.", "The rest of the states lies in shells that aren't named, such as most elements' outer s, or in no orbital, as between the atoms. Most metals' empty p shells aren't projected on, so their neighbours' counts and shares take in part of that weight.", "These states are calculated without spin–orbit coupling, which would split In 5p.", "The remaining notes are on the crystal's structure and ground state.", "r²SCAN+U can choose the wrong magnetic order, or give one to a crystal that really has none.", "A U can give moments to a compound with one d electron that really has none, as it does the metal SrVO₃, and VO₂, whose ions really pair.", "With a U, an order of the d orbitals can distort a crystal far more than it really does."], "caution": "The crystal's structure or ground state is in some doubt; see the notes after the results.", "structure": {"cell": {"a": 3.923, "b": 5.933, "c": 15.789}, "sites": [["In", "2a", 0, 0, 0], ["Ti", "4i", 0, 0, 0.3409], ["F", "4i", 0, 0, 0.2272], ["F", "4j", 0.5, 0, 0.3417], ["F", "8l", 0, 0.2505, 0.4083]], "relaxed_in": "r²SCAN+U (U = 1.4 eV on Ti)", "starting_structure": "a calculated one from the Alexandria database"}, "values": {"filled_shells": {"In 5s": {"electrons_per_atom": 1.9, "centre_eV": -2.59, "lower_mark_eV": -6.7, "upper_mark_eV": -1.8}, "In 5p": {"electrons_per_atom": 0.3, "centre_eV": -6.56, "lower_mark_eV": -7.4, "upper_mark_eV": -3.7}, "Ti 3d": {"electrons_per_atom": 1.9, "centre_eV": -5.61, "lower_mark_eV": -7.9, "upper_mark_eV": -0.2}, "F 2p": {"electrons_per_atom": 5.5, "centre_eV": -6.25, "lower_mark_eV": -7.5, "upper_mark_eV": -5.3}}, "states_at_the_fermi_level_per_eV_per_atom": 0.16, "mean_states_per_eV_per_atom_in_ranges_from_the_fermi_level": {"−1.5 to 0 eV": 0.061, "−0.3 to 0 eV": 0.21, "0 to 0.3 eV": 0.19, "0 to 1.5 eV": 0.17}, "shares_at_the_fermi_level_percent": {"Ti 3d": 83, "F 2p": 13, "In 5p": 1, "the rest": 2}, "states_at_the_fermi_level_per_eV_per_atom_of_its_element": {"In 5s": 0.004, "In 5p": 0.024, "Ti 3d": 0.75, "F 2p": 0.03}}, "ground_state": {"method": "r²SCAN+U", "program": "our DFT code", "energy_above_hull_meV_per_atom": 141, "magnetic_order": "ferromagnetic", "kind_of_order_is_decided_in_this_method": false}, "notes_on_the_results": {"notes": ["Within 1.5 eV of the Fermi level the density of states, per eV and atom and averaged over about 0.1 eV, is highest (0.55) at the upper end of that range. Unaveraged, it is under 0.002, as in a gap or a very light band, from about −1.73 to −0.43 eV.", "The remaining notes are on the crystal's structure and ground state.", "The crystal's relaxation moved far from the starting structure.", "The crystal's relaxation began in space group P-3m1 with 11 atoms in the primitive cell, and didn't keep that symmetry.", "The magnetic order is undecided, since the lowest states are too close to rank with confidence.", "The electrons with a U may settle in several states, and this is the lowest that a search found in this cell.", "The ground state's Fermi level lies about 0.4 eV above a gap of about 1.4 eV, with 1 electron between them for every 11 atoms, and about 0.5 eV below a gap of about 0.5 eV, with 1 hole between them for every 11 atoms.", "The crystal comes out as a metal with its U, which suits insulators: a U favours moments, and an order of charges or orbitals that would open a gap can be missed."]}, "run_times": {"this_property": ["Our DFT code, r²SCAN+U single point with density of states (11 atoms, 441 k-points, 2,448-point k-mesh for the density of states, spin-polarised): 90 s on 16 vCPUs (AMD EPYC)."]}}